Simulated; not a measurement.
{"fragment": "Ti(N(CH3)2)2(NH)", "formula": "TiC4H13N3", "face": "TiN(100)", "about": "Part of a network of reactions for the thermal atomic layer deposition of TiN on itself. The slab was cut from the crystal at rev-vdW-DF2's lattice (a = 4.230 Å), and is 6.4 Å thick, with its lowest 50% of atoms held and N and Ti outermost. In rev-vdW-DF2 it had the lowest surface energy of 6 endings with the film's own formula, of 6 low-index faces that aren't polar, each in its smallest cell. In rev-vdW-DF2's tests of this slab with Cl, CO and an adatom, a finer k-mesh than the energies' moved an energy of adsorption by up to 0.03 eV (1.4%), a wider cell (where the site was the same) by 0.010 eV (0.5%), and more held layers by 0.12 eV (6.2%), where the percentages are of those energies' mean size. Its low work function can bring the program's warning of density in the vacuum, but 7.5 Å more vacuum moved the energies of NH₃, NH₂ and Br by under 0.001 eV (0.1% of their binding). Vibrations are taken on a rigid slab, so by the reduced mass the stretch of a bond to one of its N, other than H's, can be a quarter or more too low.", "method": "Plane-wave PAW DFT. rev-vdW-DF2 made the structures and vibrations, from starts that learned potentials proposed, and r²SCAN+rVV10, optB88-vdW and RPBE are single points on those structures. optB88-vdW is close kin to rev-vdW-DF2, so their agreement shows little, and RPBE has no dispersion, so it binds large fragments too weakly. A star marks what is adsorbed. Each fragment is alone in its cell on a clean face, where a film that grows is crowded and rough. Energies are electronic, with no zero-point energy unless they say so. The slab is Ti48N48, with its lowest 48 atoms held, in a cell of 1.07 nm² by 25 Å, with a dipole correction. Its k-mesh is 2×2 shifted for structures and 3×3 for energies, which are extrapolated from a Gaussian smearing of 0.2 eV. Each energy had a search for lower electronic states. rev-vdW-DF2's also tested for a magnet, and the other methods have spin only where it found one. Free molecules and solids were relaxed in rev-vdW-DF2 too, in cells and meshes of their own, and each method has one cutoff for them and the slab. Atoms count as bonded within 1.22 times the sum of their covalent radii plus 0.1 Å, and hollows of different stacking aren't told apart. Wavenumbers are with the slab held still, so by the reduced mass the stretch of a bond to one of its atoms is too low, by up to about half where that atom is much the lighter.", "search": "The learned potential PET-MAD relaxed 112 starts, which were made by docking it at random sites. It then tried 96 changes to the lowest. Another learned potential relaxed 144 more starts. DFT relaxed 5 of the proposed structures.", "known_errors": ["Against 9 binding energies of H, O and small molecules on Ru, Rh and Ir, derived from measurements, the mean absolute error was 0.33 eV (29% of the mean size) in rev-vdW-DF2, 0.49 (43%) in r²SCAN+rVV10, 0.33 (29%) in optB88-vdW and 0.29 (25%) in RPBE. In rev-vdW-DF2, all of them were too strong. RPBE's error is mostly that of NH₃ and two alkanes, which it binds too weakly or not at all. In rev-vdW-DF2, 7 differences between them of over 0.2 eV (0.61 on average) were 25% off, and 100% had the right sign. So rev-vdW-DF2 missed our pass mark (0.2 eV and 25%, with differences under 50% off and 85% right in sign). Trends between faces are barely tested. No measured case had a halogen, a precursor or a large ligand, or was on Mo or a compound.", "In all 26 whole reactions that were checked against tabulated enthalpies (of metal halides, carbonyls and RuO₄), all four methods put the way from the gaseous precursor to the film too far uphill, by a mean 1.6 to 1.9 eV a molecule (47% to 57% of the mean size). Their spread doesn't show this error, and how it's shared among the steps is unknown.", "A random 75 early fragments were searched again, about three times as hard and from another seed. In rev-vdW-DF2 that found a state over 0.1 eV lower (3% of a mean formation energy) in 6 of them, by at most 0.8 eV. The larger ones among them had had about 50 to 65 starts on PET-MAD, where later ones have 112."], "formation_energy_eV": {"reaction": "Ti(solid) + 4 CH4(g) + 3 NH3(g) → Ti(N(CH3)2)2(NH)* + 6 H2(g)", "rev-vdW-DF2": 0.36, "r²SCAN+rVV10": 0.46, "optB88-vdW": -0.08, "RPBE": 3.27, "range": "3.35 eV, 321% of their mean size (0.54 eV without RPBE)", "signs": "differ"}, "in_rev-vdW-DF2": {"bonded": "Ti to 1 N and 4 Ti; N to 1 Ti (×3)", "bonds_to_the_slab_Å": {"Ti1–N(s)": [1.97], "Ti1–Ti(s)": [2.75, 3.0, 3.0, 3.35], "N6–Ti(s)": [2.36], "N15–Ti(s)": [2.37], "N20–Ti(s)": [2.1]}, "own_bonds_Å": {"Ti1–N6": 2.07, "C2–N6": 1.46, "N6–C7": 1.47, "Ti1–N15": 2.06, "C11–N15": 1.47, "N15–C16": 1.46, "Ti1–N20": 1.78}, "bader_charge_e": -0.37, "bader_charges_e": {"Ti1": 1.8, "C2": 0.32, "N6": -1.17, "C7": 0.32, "C11": 0.32, "N15": -1.17, "C16": 0.32, "N20": -1.28}, "work_function_eV": {"clean": 3.17, "with_it": 2.84}, "d_band_centre_of_the_bonded_atoms_when_clean_eV": 0.79, "largest_move_of_a_slab_atom_Å": 0.18, "wavenumbers_cm-1": "64 77 101 105 118 143 167 175 197 207 219 240 246 265 272 274 298 304 337 357 374 383 463 493 515 784 907 915 1026 1027 1064 1065 1110 1112 1114 1115 1201 1203 1377 1377 1396 1399 1402 1404 1432 1433 1435 1436 1446 1449 2817 2821 2850 2853 2874 2877 2886 2888 2934 2939 3006 3006 3441", "poses_and_their_eV_above_it_on_the_structures_mesh": [["Ti to 1 N and 4 Ti; N to 1 Ti (×3)", 0.0], ["Ti to 1 N and 4 Ti; N to 1 Ti (×3)", 0.13]], "structure_Å": "Ti1 0.00 0.00 2.01; C2 2.51 -1.32 2.94; H3 2.42 -1.30 4.04; H4 1.95 -2.19 2.55; H5 3.58 -1.51 2.71; N6 2.04 -0.07 2.34; C7 2.74 1.05 2.97; H8 3.83 0.97 2.81; H9 2.56 1.08 4.06; H10 2.38 2.00 2.54; C11 -2.93 -0.09 2.97; H12 -2.97 0.92 2.54; H13 -3.91 -0.58 2.80; H14 -2.79 0.00 4.06; N15 -1.85 -0.85 2.34; C16 -1.80 -2.19 2.94; H17 -2.71 -2.78 2.70; H18 -0.94 -2.77 2.56; H19 -1.73 -2.13 4.05; N20 -0.35 1.75 2.09; H21 -0.51 2.61 2.61; Ti(s) 0.50 -2.49 -0.16; Ti(s) -0.37 1.83 -0.01; Ti(s) 2.21 0.07 -0.01; Ti(s) -2.07 -0.79 -0.01; N(s) 0.07 -0.33 0.07"}, "run_times": ["a search for a fragment's poses with the learned potential PET-MAD (117 atoms): 815 s on 16 vCPUs (AMD EPYC).", "relaxations with a learned potential, and not DFT (117 atoms): 20 s on one shared H100.", "rev-vdW-DF2 relaxation of a slab, 6 runs (96 to 117 atoms): 72 to 955 s each on 16 vCPUs (Intel Xeon).", "rev-vdW-DF2 single point on a slab, with a search for lower electronic states, 3 runs (96 to 117 atoms): 53 to 454 s each on 16 vCPUs (AMD EPYC, Intel Xeon).", "r²SCAN+rVV10 single point on a slab, with a search for lower electronic states, 2 runs (96 to 117 atoms): 141 to 279 s each on 16 vCPUs (AMD EPYC, Intel Xeon).", "optB88-vdW single point on a slab, with a search for lower electronic states, 2 runs (96 to 117 atoms): 53 to 86 s each on 16 vCPUs (AMD EPYC, Intel Xeon).", "RPBE single point on a slab, with a search for lower electronic states, 2 runs (96 to 117 atoms): 47 to 125 s each on 16 vCPUs (AMD EPYC, Intel Xeon).", "rev-vdW-DF2 force constants of an adsorbate by finite differences in the DFT code, 4 runs (117 atoms): 396 to 749 s each on 16 vCPUs (AMD EPYC)."]}